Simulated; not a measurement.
{"formula": "Na2Li3TlI6", "space_group": "C2/m", "property": "orbital make-up of the electronic states", "method": {"name": "r²SCAN+rVV10, with Löwdin's projections of the states", "program": "our DFT code", "known_error": "In our tests on 61 crystals, our DFT code and VASP agreed within 0.05 eV on a centre and 1 point on a share nine times in ten, but another choice of orbitals often changes a share by 10 to 60% of itself, and typically moves a centre by 0.1 eV, or by 0.3 for an early metal's d and 0.7 for a metal's p."}, "notes": ["Our DFT code projects the states on free atoms' orbitals, made orthogonal by Löwdin's method, and our own script averages over energy, so counts and shares are approximate.", "A shell's centre is the mean energy of the middle 80% of its filled states, over all its element's atoms, and its marks are the means around their 10% and 90% points. Its count includes its share of the bonds, so a formally empty shell has one too.", "Energies are from the valence-band top, and states are counted down to −17 eV. A shell may have gaps between its marks, so its centre is a mean and needn't be a level. Weight in a distant band can pull a mark far out, and the centre too.", "The shares of the highest filled and the lowest empty state are means over any states that are degenerate with them. Those within 0.3 eV can differ, since a flatter band nearby can outweigh that state.", "The rest of the states lies in shells that aren't named, such as most elements' outer s, or in no orbital, as between the atoms. Most metals' empty p shells aren't projected on, so their neighbours' counts and shares take in part of that weight.", "These states are calculated without spin–orbit coupling, which would split I 5p and Tl 6p.", "The remaining notes are on the crystal's structure and ground state.", "Without spin–orbit coupling, the gap in r²SCAN+rVV10 of a halide of Tl or Pb is typically about 10% too narrow.", "With spin–orbit coupling a gap in r²SCAN+rVV10 is usually too narrow, so it needn't be nearer the real one than the gap without."], "values": {"filled_shells": {"Tl 6s": {"electrons_per_atom": 2.0, "centre_eV": -4.07, "lower_mark_eV": -5.3, "upper_mark_eV": -0.4}, "Tl 6p": {"electrons_per_atom": 1.1, "centre_eV": null, "lower_mark_eV": null, "upper_mark_eV": -1.5}, "I 5p": {"electrons_per_atom": 5.6, "centre_eV": -1.93, "lower_mark_eV": -3.1, "upper_mark_eV": -1.0}}, "shares_within_0.3_eV_of_the_valence_band_top_percent": {"I 5p": 72, "Tl 6s": 25, "Tl 6p": 1, "the rest": 2}, "shares_within_0.3_eV_of_the_conduction_band_bottom_percent": {"Tl 6p": 70, "I 5p": 13, "the rest": 17}, "shares_of_the_highest_filled_state_percent": {"I 5p": 73, "Tl 6s": 26, "the rest": 1}, "shares_of_the_lowest_empty_state_percent": {"Tl 6p": 71, "I 5p": 13, "the rest": 16}}, "structure": {"cell": {"a": 19.545, "b": 4.396, "c": 9.051, "beta": 104.81}, "sites": [["Na", "4i", 0.3333, 0, 0.1673], ["Li", "2a", 0, 0, 0], ["Li", "4i", 0.3326, 0, 0.6755], ["Tl", "2c", 0, 0, 0.5], ["I", "4i", 0.164, 0, 0.0896], ["I", "4i", 0.1772, 0, 0.5784], ["I", "4i", 0.4943, 0, 0.7789]], "relaxed_in": "r²SCAN+rVV10", "starting_structure": "a calculated one from the Alexandria database"}, "ground_state": {"method": "r²SCAN+rVV10", "program": "our DFT code", "energy_above_hull_meV_per_atom": 26, "magnetic_order": "none"}, "notes_on_the_results": {"notes": ["Part of Tl 6p lies far down, among the s bands, which pull its lower mark down to −12.1 eV, and can pull its centre too, which comes out at −4.08 eV, so neither is given as a value."]}, "run_times": {"this_property": ["Our DFT code, r²SCAN+rVV10 single point with density of states (12 atoms, 108 k-points, 1,183-point k-mesh for the density of states): 84 s on 16 vCPUs (Intel Xeon)."]}}